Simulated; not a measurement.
{"formula": "Al", "space_group": "P4_132", "property": "orbital make-up of the electronic states", "method": {"name": "r²SCAN, with Löwdin's projections of the states", "program": "our DFT code", "known_error": "In our tests on 61 crystals, our DFT code and VASP agreed within 0.05 eV on a centre and 1 point on a share nine times in ten, but another choice of orbitals often changes a share by 10 to 60% of itself, and typically moves a centre by 0.1 eV, or by 0.3 for an early metal's d and 0.7 for a metal's p."}, "notes": ["Our DFT code projects the states on free atoms' orbitals, made orthogonal by Löwdin's method, and our own script averages over energy, so counts and shares are approximate.", "A shell's centre is the mean energy of the middle 80% of its filled states, over all its element's atoms, and its marks are the means around their 10% and 90% points. Its count includes its share of the bonds, so a formally empty shell has one too.", "Energies are from the Fermi level, and states are counted down to −17 eV. A shell may have gaps between its marks, so its centre is a mean and needn't be a level. Weight in a distant band can pull a mark far out, and the centre too.", "Densities of states are of both spins, and are converged to about 5%, except beside narrow peaks and in dips. Those at the Fermi level are averaged over about 0.1 eV, so beside a steep edge they take in its tail.", "The rest of the states lies in shells that aren't named, such as most elements' outer s, or in no orbital, as between the atoms."], "caution": "The crystal's structure or ground state is in some doubt; see the notes after the results.", "structure": {"cell": {"a": 6.903}, "sites": [["Al", "8c", 0.0539, 0.0539, 0.0539], ["Al", "12d", 0.125, 0.1943, 0.4443]], "relaxed_in": "r²SCAN", "starting_structure": "a calculated one from the Open Quantum Materials Database"}, "values": {"filled_shells": {"Al 3p": {"electrons_per_atom": 2.0, "centre_eV": -4.5, "lower_mark_eV": -9.0, "upper_mark_eV": -0.9}}, "states_at_the_fermi_level_per_eV_per_atom": 0.39, "mean_states_per_eV_per_atom_in_ranges_from_the_fermi_level": {"−1.5 to 0 eV": 0.37, "−0.3 to 0 eV": 0.36, "0 to 0.3 eV": 0.42, "0 to 1.5 eV": 0.41}, "shares_at_the_fermi_level_percent": {"Al 3p": 65, "the rest": 35}, "states_at_the_fermi_level_per_eV_per_atom_of_its_element": {"Al 3p": 0.25}}, "ground_state": {"method": "r²SCAN", "program": "our DFT code", "energy_above_hull_meV_per_atom": 77, "magnetic_order": "none"}, "notes_on_the_results": {"notes": ["Within 1.5 eV of the Fermi level the density of states, per eV and atom and averaged over about 0.1 eV, is highest (0.44) at −1.20 eV. Within 1.5 eV of the Fermi level it is lowest (0.29) at the lower end of that range.", "The remaining notes are on the crystal's structure and ground state.", "Another structure of this formula, a measured one (COD 9012002) in space group Fm-3m, lies 76 meV per atom below the crystal."]}, "run_times": {"this_property": ["Our DFT code, r²SCAN single point with density of states (20 atoms, 5×5×5 k-mesh, 10×10×10 k-mesh for the density of states): 10 s on 16 vCPUs (AMD EPYC)."]}}